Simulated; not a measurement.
{"formula": "FrPH4", "space_group": "Cmcm", "property": "electric field gradients and quadrupole couplings", "method": {"name": "r²SCAN", "program": "dft", "known_error": "In our tests on 74 crystals, 83 quadrupole couplings of various elements lay typically 10% from the measured ones, and within 25% four times in five, though small ones can be far off."}, "notes": ["The gradients are for atoms at rest. Vzz is the tensor's principal value of largest size. A coupling is the size of eQVzz/h, for the isotope's tabulated quadrupole moment Q (Stone, IAEA, INDC(NDS)-0833, 2021). A site's number counts its element's sites in the structure's order.", "We haven't compared a gradient at Fr with measurement, so the known error doesn't cover it.", "Our tests had no ²H.", "The values leave out spin–orbit coupling.", "The remaining notes are on the crystal's structure and ground state.", "Nearly all the compounds of Fr from which the hull is built are copies of like elements' compounds, so a missing competing phase is likelier than usual.", "The gap in r²SCAN is typically 20 to 30% too narrow, by our tests."], "values": {"sites": {"Fr": {"Vzz_1e21_V_per_m2": -20.0, "asymmetry": 0.12}, "P": {"Vzz_1e21_V_per_m2": -12.8, "asymmetry": 0.77}, "H1": {"Vzz_1e21_V_per_m2": 3.15, "asymmetry": 0.0, "Vzz_axis": "towards a neighbouring H", "isotope": "2H", "quadrupole_coupling_size_MHz": 0.217, "highest_NQR_line_MHz": 0.163}, "H2": {"Vzz_1e21_V_per_m2": 1.79, "asymmetry": 0.21, "Vzz_axis": "towards a neighbouring P", "isotope": "2H", "quadrupole_coupling_size_MHz": 0.124, "highest_NQR_line_MHz": 0.099}}}, "structure": {"cell": {"a": 6.582, "b": 10.908, "c": 7.658}, "sites": [["Fr", "4c", 0, 0.1691, 0.25], ["P", "4c", 0, 0.8025, 0.25], ["H", "8f", 0, 0.469, 0.5207], ["H", "8g", 0.157, 0.8928, 0.25]], "relaxed_in": "r²SCAN", "starting_structure": "a guess, made by putting other elements into another crystal's structure, with its cell estimated from like compounds, by learned potentials and a fit to DFT's volumes"}, "ground_state": {"method": "r²SCAN", "program": "dft", "energy_above_hull_meV_per_atom": 14, "magnetic_order": "none"}, "run_times": {"this_property": ["r²SCAN single point with electric field gradients (12 atoms, 144 k-points): 12 s on 4 vCPUs (Intel Xeon)."]}}